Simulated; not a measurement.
{"guest": "Sb", "face": "NbSi₂(10-12)", "about": "Sb in place of Nb, from the face inwards. That bears on whether it gathers at the face of a growing film of NbSi2, or is buried in it. The face was cut from the crystal with a = 4.81, c = 6.61 Å, with Si outermost.", "method": "Plane-wave PAW DFT in VASP 6.6.1, with its usual datasets at 450 eV. rev-vdW-DF2 made the structures, from the proposals of the learned potential PET-MAD. RPBE, BEEF-vdW and r²SCAN+rVV10 are single points on those, with all lengths scaled to each one's own lattice. The face is an ideal one, in a small cell with no other defect, and energies are electronic unless they say otherwise. The slab is Nb24Si52, 10.2 Å thick with its lowest 24 atoms held, in a cell of 1.02 nm² by 23.9 Å. Its k-mesh is 2×2 shifted for structures and 4×3 shifted for energies, which are extrapolated from a Gaussian smearing of 0.2 eV, and have a dipole correction. The slab's runs have no spin, and each state was tested for a magnet from one start in rev-vdW-DF2. As the clean slab relaxed, an atom moved by 0.39 Å from the ideal cut. Against rev-vdW-DF2's, lengths are +0.5% in RPBE, +0.0% in BEEF-vdW, -0.4% in r²SCAN+rVV10. The guest is counted from SbH3 less 3/2 H2, in the gas, and the atom that it replaces from solid Nb, which needn't be in equilibrium with this compound.", "search": "One Nb atom was replaced in each of 4 of its planes. At each site, PET-MAD relaxed 32 starts up to 1.5 Å off the site, and DFT the lowest one or two that stayed within 2.4 Å of it and left the other atoms on theirs. Any structure in which whole planes of the film had slid was set aside, even if lower, since these values are for the unfaulted film. The guest may be lower between the atoms, on top of the face, or where a neighbour has filled the site, none of which is sought here, and nor is any barrier.", "known_errors": ["Our check against measurements, mostly quoted ones, had only lone atoms in pure metals, with no halogen and only two on a lattice site. It added the interstitials' zero-point energies. For the deepest H's energy against the enthalpy of solution in the bulk, in 14 cases (H), rev-vdW-DF2 was off by a mean 0.11 eV (24% of their mean size), and by 21% in the changes between them, which met our mark. The first figure is 42% in RPBE, 52% in BEEF-vdW and 23% in r²SCAN+rVV10. For the face's state against the deepest, beside the enthalpy of segregation, in 15 cases (C, S, Si and H), rev-vdW-DF2 was off by a mean 0.29 eV (23% of their mean size), and by 56% in the changes between them, which missed our mark. The first figure is 25% in RPBE, 25% in BEEF-vdW and 30% in r²SCAN+rVV10. Those on a lattice site were off by 0.70 eV (50%) and 0.75 eV (79%), against measurements that we had marked beforehand as weak.", "In random samples, the differences between a case's states and tops moved by a mean 0.01 eV (1% of their mean size) and at most 0.10 eV, in 174 cases, with two more k-points each way in rev-vdW-DF2. Lone atoms' formation energies then moved by a mean 0.01 eV (1% of their mean size) and at most 0.14 eV, in 171 cases. The Bader charges' grid wasn't tested.", "Our DFT code, a second code with its own datasets, differed on the energies between states and tops by a mean 0.02 eV (1% of their mean size) and at most 0.14 eV, in 122 cases, and in r²SCAN+rVV10 by a mean 0.02 eV (1% of their mean size) and at most 0.15 eV, in 122 cases. It didn't repeat the formation energies.", "On lattice sites, a larger slab moved those differences in rev-vdW-DF2 by a mean 0.11 eV (13% of their mean size) and at most 0.53 eV, in 18 cases, and the formation energies by a mean 0.09 eV (5% of their mean size) and at most 0.59 eV, in 20 cases.", "Between the atoms, a larger slab moved those differences in rev-vdW-DF2 by a mean 0.08 eV (4% of their mean size) and at most 0.37 eV, in 9 cases, and the formation energies by a mean 0.05 eV (4% of their mean size) and at most 0.20 eV, in 9 cases.", "With three times the starts, on the same potential, 1 of 119 states and 1 of 15 tops were new or over 0.05 eV lower."], "sites": [{"site_under_the_outermost_atoms_Å": 0.7, "the_guest_lies": "beside or over the vacancy, rather than in it", "formation_energy_eV": {"rev-vdW-DF2": -0.06, "RPBE": 0.38, "BEEF-vdW": 0.04, "r²SCAN+rVV10": 0.12, "range": "0.44 eV, 293% of their mean size", "signs": "differ"}, "energy_over_that_at_4.1_Å_eV": {"rev-vdW-DF2": -3.52, "RPBE": -3.6, "BEEF-vdW": -3.76, "r²SCAN+rVV10": -3.97, "range": "0.45 eV, 12% of their mean size", "signs": "agree"}, "in_rev-vdW-DF2": {"move_off_the_site_Å": 2.38, "height_over_the_clean_face's_outermost_atoms_Å": 1.14, "nearest_neighbours_Å": {"Si": [2.64, 2.76, 3.18], "Nb": [3.0]}, "bader_charge_e": -0.02, "largest_move_of_a_film_atom_Å": 0.84, "it_and_its_neighbours_Å": "Sb 0.00 0.00 1.14; Si -2.12 0.75 -0.24; Si 2.45 0.45 -0.05; Nb -1.13 -1.54 -1.18; Si 1.27 -2.48 -0.40"}}, {"site_under_the_outermost_atoms_Å": 1.2, "the_guest_lies": "beside or over the vacancy, rather than in it", "formation_energy_eV": {"rev-vdW-DF2": 0.28, "RPBE": 0.93, "BEEF-vdW": 0.56, "r²SCAN+rVV10": 0.73, "range": "0.65 eV, 104% of their mean size", "signs": "agree"}, "energy_over_that_at_4.1_Å_eV": {"rev-vdW-DF2": -3.17, "RPBE": -3.05, "BEEF-vdW": -3.23, "r²SCAN+rVV10": -3.35, "range": "0.30 eV, 9% of their mean size", "signs": "agree"}, "in_rev-vdW-DF2": {"move_off_the_site_Å": 1.47, "height_over_the_clean_face's_outermost_atoms_Å": 0.15, "nearest_neighbours_Å": {"Si": [2.76, 3.06, 3.21, 3.28, 3.33], "Nb": [3.13]}, "bader_charge_e": 0.01, "largest_move_of_a_film_atom_Å": 1.04, "it_and_its_neighbours_Å": "Sb 0.00 0.00 0.15; Si -2.65 -0.57 -0.39; Si 2.80 -1.20 -0.13; Nb 0.78 -2.55 -1.50; Si 2.00 1.44 -1.91; Si -1.66 2.83 0.12; Si -1.55 -1.43 -2.43"}}, {"site_under_the_outermost_atoms_Å": 3.3, "outcome": "No minimum was found with the guest on that site. DFT's starts ended 4 with one of the film's atoms moved by over 1.5 Å."}, {"site_under_the_outermost_atoms_Å": 4.1, "the_guest_lies": "in the site", "formation_energy_eV": {"rev-vdW-DF2": 3.46, "RPBE": 3.98, "BEEF-vdW": 3.79, "r²SCAN+rVV10": 4.09, "range": "0.63 eV, 16% of their mean size", "signs": "agree"}, "in_rev-vdW-DF2": {"move_off_the_site_Å": 0.37, "height_over_the_clean_face's_outermost_atoms_Å": -3.89, "nearest_neighbours_Å": {"Si": [2.7, 2.77, 2.81, 2.81, 2.84, 2.92, 3.01, 3.01, 3.07, 3.23], "Nb": [2.93, 3.18]}, "bader_charge_e": 0.07, "largest_move_of_a_film_atom_Å": 0.44, "it_and_its_neighbours_Å": "Sb 0.00 0.00 -3.89; Si 0.99 2.23 -2.75; Si -0.32 -2.49 -5.06; Si -1.41 0.98 -1.67; Si 2.45 -1.13 -3.11; Si 2.30 1.19 -5.05; Si -0.26 -0.29 -6.79; Nb 1.01 -0.12 -1.14; Si -0.16 -2.29 -1.95; Si -2.74 -1.09 -3.28; Si -0.27 2.31 -5.90; Nb 2.14 -1.35 -5.83; Si -2.77 1.21 -5.03"}}], "doubts": ["Some of these results are doubtful; see the notes after them."], "notes_on_the_results": {"doubts": ["The state at 4.1 Å isn't the lowest that was found. A structure with one of the film's atoms moved by over 1.5 Å lies 0.21 eV lower, in rev-vdW-DF2 on the structures' mesh, and such structures weren't sought for themselves."]}, "run_times": ["rev-vdW-DF2 single points on a crystal at several volumes in VASP, 2 runs (1 to 9 atoms): 382 to 774 s each on 16 vCPUs (AMD EPYC).", "RPBE single points on a crystal at several volumes in VASP, 2 runs (1 to 9 atoms): 25 to 153 s each on 16 vCPUs (AMD EPYC, Intel Xeon).", "BEEF-vdW single points on a crystal at several volumes in VASP, 2 runs (1 to 9 atoms): 380 to 795 s each on 16 vCPUs (AMD EPYC).", "r²SCAN+rVV10 single points on a crystal at several volumes in VASP, 2 runs (1 to 9 atoms): 96 to 637 s each on 16 vCPUs (AMD EPYC).", "a search with the learned potential PET-MAD, 5 runs (76 atoms): 61 to 174 s each on 16 vCPUs (AMD EPYC).", "rev-vdW-DF2 relaxation of a slab in VASP, with the learned potential PET-MAD choosing the steps, 12 runs (76 atoms): 756 to 3,811 s each on 16 vCPUs (AMD EPYC, Intel Xeon).", "rev-vdW-DF2 single point on a slab in VASP, with Bader's charges by critic2, 4 runs (76 atoms): 397 to 935 s each on 16 vCPUs (AMD EPYC, Intel Xeon).", "RPBE, BEEF-vdW and r²SCAN+rVV10 single points on a slab in VASP, 4 runs (76 atoms): 3,277 to 6,532 s each on 16 vCPUs (AMD EPYC, Intel Xeon).", "rev-vdW-DF2 test for spin in VASP, 4 runs (76 atoms): 903 to 1,274 s each on 16 vCPUs (AMD EPYC, Intel Xeon).", "rev-vdW-DF2 relaxation of a molecule, and its single points in four functionals, in VASP, 2 runs (2 to 4 atoms): 132 to 213 s each on 16 vCPUs (AMD EPYC)."]}